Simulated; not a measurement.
{"step": "CCCC* → 2 C2*", "face": "CoAl(110)", "about": "Part of a survey of atoms and small clusters of C, B, Si and P, some with N or O, which a precursor or co-reactant might leave in the thermal atomic layer deposition of CoAl on itself. The slab was cut from the crystal at rev-vdW-DF2's lattice (a = 2.839 Å), and is 6.2 Å thick, with its lowest 50% of atoms held and Al and Co outermost. It's the face that NiAl and RhAl have lowest in rev-vdW-DF2, and its surface energy is 5% above that of CoAl's own lowest, (210), at the middle of the film's range of chemical potentials. In rev-vdW-DF2's tests of this slab with Cl, CO and an adatom, a finer k-mesh than the energies' moved an energy of adsorption by up to 0.02 eV (0.8%), a wider cell (where the site was the same) by 0.006 eV (0.3%), and more held layers by 0.04 eV (1.9%), where the percentages are of those energies' mean size. The clean slab has no moment in rev-vdW-DF2, but r²SCAN+rVV10 has a magnetic state that is 41 meV an atom lower, which isn't used.", "method": "Plane-wave PAW DFT in our DFT code. rev-vdW-DF2 made the structures and vibrations, from starts that learned potentials proposed, and r²SCAN+rVV10, optB88-vdW and RPBE are single points on those structures. optB88-vdW is close kin to rev-vdW-DF2, so their agreement shows little, and RPBE has no dispersion, so it binds large fragments too weakly. A star marks what is adsorbed. Each fragment is alone in its cell on a clean face, where a film that grows is crowded and rough. Energies are electronic, with no zero-point energy unless they say so. The slab is Al32Co32, with its lowest 32 atoms held, in a cell of 0.91 nm² by 22.5 Å, with a dipole correction. Its k-mesh is 2×2 shifted for structures and 3×3 shifted for energies, which are extrapolated from a Gaussian smearing of 0.2 eV. Each energy had a search for lower electronic states. rev-vdW-DF2's also tested for a magnet, and the other methods have spin only where it found one. Wavenumbers are with the slab held still, so by the reduced mass the stretch of a bond to one of its atoms is too low, by up to about half where that atom is much the lighter. Reactants and products are each at their lowest found, and apart, from runs that aren't among those timed here. Atoms count as bonded within 1.22 times the sum of their covalent radii plus 0.1 Å, and hollows of different stacking aren't told apart.", "search": "The learned potential PET-MAD began 18 scans and 40 guesses with the bonds half made, and refined the lowest, which it also tried at 24 other places. Another learned potential climbed from 32 copies of the lowest tops. DFT tried 2 of the lowest paths, and a lower one may exist. Moves between sites and conformers are taken to be faster than the step. One calculator jumped between all these structures, which is the likely cause of any warning on its trajectory's energy.", "known_errors": ["Against 15 barriers of small molecules on Ru, Rh, Ir and NiAl, derived from measurements (three are those of functionals that match molecular beams, one of them RPBE), the mean absolute error was 0.41 eV (46% of the mean size) in rev-vdW-DF2, 0.50 (55%) in r²SCAN+rVV10, 0.35 (39%) in optB88-vdW and 0.16 (18%) in RPBE. On average rev-vdW-DF2 put the 7 from the gas 0.56 eV (77%) too low, the 5 splittings on the surface 0.29 eV (31%) too low and the 3 recombinations 0.28 eV (22%) too high. In rev-vdW-DF2, 29 differences between them of over 0.2 eV (0.87 on average) were 58% off, and 86% had the right sign. So rev-vdW-DF2 missed our pass mark (0.2 eV and 25%, with differences under 50% off and 85% right in sign). RPBE met it. Trends between faces are barely tested. No measured case had a halogen, a precursor or a large ligand, or was on Mo or a silicide.", "No measured case had B, Si, P, a bare cluster or a C–C scission, and the error in an energy of formation grows with each atom.", "A random 162 steps were searched again on PET-MAD alone, about three times as hard and from another seed. In rev-vdW-DF2 its top was over 0.1 eV lower (about 14% of a typical barrier) in 24, and that much higher in 11. Only 10 of the lower ones were converged saddles that lead to the products, and those were at most 0.5 eV lower.", "As a test of the program alone, VASP made r²SCAN+rVV10 single points on the same structures for 1099 steps of smaller fragments without spin. Its barriers differed from our DFT code's by a mean 0.004 eV (0.6% of their mean size), and by at most 0.03."], "outcome": "The top is a saddle that was converged on DFT's forces, with a negative curvature along its mode. DFT relaxations from its two sides gave the structures before and after it. Those could stop at 0.05 eV/Å, so either may be a shelf and no true minimum.", "top_above_the_reactants_eV": {"rev-vdW-DF2": 1.62, "r²SCAN+rVV10": 1.9, "optB88-vdW": 1.47, "RPBE": 1.64, "range": "0.43 eV, 26% of their mean size (0.43 eV without RPBE)"}, "reaction_energy_eV": {"rev-vdW-DF2": 0.41, "r²SCAN+rVV10": 0.56, "optB88-vdW": 0.23, "RPBE": 0.47, "range": "0.33 eV, 79% of their mean size (0.33 eV without RPBE)", "signs": "agree"}, "rates": {"about": "By transition-state theory, at kT/h over the highest in free energy of the top and the two sides, with no tunnelling, diffusion or count of equivalent paths. Where two fragments meet, a constant is per site, and is to be multiplied by both coverages. The adsorbate's atoms vibrate harmonically on a rigid slab, with imaginary modes and those under 50 cm⁻¹ raised to that, which understates the entropy of what is loosely bound.", "°C": [200, 300, 400], "forward": {"rev-vdW-DF2_zero_point_change_to_the_top_eV": -0.06, "rev-vdW-DF2_prefactor_over_the_top_at_300_°C_per_s": "7.4e+12", "log10_rate_constant_per_s": {"rev-vdW-DF2": [-3.8, -0.9, 1.2], "r²SCAN+rVV10": [-6.8, -3.3, -0.9], "optB88-vdW": [-2.2, 0.4, 2.3], "RPBE": [-4.0, -1.0, 1.1], "range": [4.6, 3.7, 3.2], "range_without_RPBE": [4.6, 3.7, 3.2]}}, "backward": {"rev-vdW-DF2_zero_point_change_to_the_top_eV": -0.02, "rev-vdW-DF2_prefactor_over_the_top_at_300_°C_per_s": "4.3e+12", "log10_rate_constant_per_s": {"rev-vdW-DF2": [0.0, 2.2, 3.7], "r²SCAN+rVV10": [-1.4, 1.1, 2.8], "optB88-vdW": [-0.4, 1.9, 3.5], "RPBE": [0.4, 2.6, 4.1], "range": [1.8, 1.5, 1.3], "range_without_RPBE": [1.4, 1.1, 0.9]}}}, "in_rev-vdW-DF2": {"apart": {"CCCC*": "C to 1 Al and 2 Co (×2); C to 2 Al and 1 Co (×2)", "C2*": "C to 1 Al and 2 Co (×2)"}, "along_the_path": {"before": {"eV_against_the_top_on_the_structures_mesh": -1.25, "parting_C2–C3_Å": 1.33, "bonded": "C to 1 Al and 2 Co (×2); C to 1 Co (×2)"}, "top": {"eV_against_the_top_on_the_structures_mesh": 0.0, "parting_C2–C3_Å": 1.91, "bonded": "C to 1 Al and 2 Co (×2); C to 1 Al and 1 Co (×2)"}, "after": {"eV_against_the_top_on_the_structures_mesh": -0.86, "parting_C2–C3_Å": 3.07, "bonded": "C to 1 Al and 2 Co (×4)"}}, "at_the_top": {"bonds_to_the_slab_Å": {"C1–Al(s)": [1.95], "C1–Co(s)": [1.95, 2.1], "C2–Co(s)": [2.01], "C2–Al(s)": [2.01], "C3–Co(s)": [2.01], "C3–Al(s)": [2.01], "C4–Al(s)": [1.95], "C4–Co(s)": [1.95, 2.1]}, "own_bonds_Å": {"C1–C2": 1.35, "C2–C3": 1.91, "C3–C4": 1.35}, "bader_charge_e": -3.13, "bader_charges_e": {"C1": -0.88, "C2": -0.68, "C3": -0.68, "C4": -0.88}, "work_function_eV": {"clean": 5.0, "with_it": 5.41}, "d_band_centre_of_the_bonded_atoms_when_clean_eV": -0.72, "moment_of_the_cell_μB": 0.82, "largest_move_of_a_slab_atom_Å": 0.29, "wavenumbers_cm-1": "452i 204 390 391 433 437 444 466 503 560 1365 1383", "structure_Å": "C1 0.00 0.00 1.21; C2 1.31 -0.26 1.38; C3 2.41 1.30 1.38; C4 1.72 2.44 1.21; Al(s) -1.31 1.02 0.19; Co(s) 1.22 0.97 -0.20; Co(s) -0.25 -1.36 -0.16; Al(s) 2.31 -1.51 0.17; Al(s) 3.92 0.77 0.16; Al(s) 0.33 3.34 0.19; Co(s) 2.93 3.12 -0.16"}}, "doubts": ["Some of these results are doubtful; see the notes after them."], "notes_on_the_results": {"doubts": ["C2* had the program's warning on its electronic state: unconfirmed nonmagnetic state.", "The top has a moment, but r²SCAN+rVV10 would make the whole slab a magnet. So that method ran without spin, and its energy includes rev-vdW-DF2's change with spin, of -0.00 eV."]}, "run_times": ["a search for a fragment's poses with the learned potential PET-MAD (68 atoms): 383 s on 16 vCPUs (Intel Xeon).", "a search for a step's saddles with the learned potential PET-MAD (68 atoms): 420 s on 16 vCPUs (AMD EPYC).", "rev-vdW-DF2 search for a saddle and its ends in our DFT code, with the learned potential PET-MAD choosing the steps, 2 runs (68 atoms): 254 to 846 s each on 16 vCPUs (AMD EPYC, Intel Xeon).", "rev-vdW-DF2 relaxation of a slab in our DFT code (64 atoms): 17 s on 16 vCPUs (AMD EPYC).", "rev-vdW-DF2 single point on a slab in our DFT code, with a search for lower electronic states, 4 runs (64 to 68 atoms): 11 to 1,983 s each on 16 vCPUs (AMD EPYC, Intel Xeon).", "r²SCAN+rVV10 single point on a slab in our DFT code, with a search for lower electronic states, 2 runs (64 to 68 atoms): 62 to 152 s each on 16 vCPUs (AMD EPYC, Intel Xeon).", "optB88-vdW single point on a slab in our DFT code, with a search for lower electronic states, 2 runs (64 to 68 atoms): 23 to 335 s each on 16 vCPUs (AMD EPYC).", "RPBE single point on a slab in our DFT code, with a search for lower electronic states, 2 runs (64 to 68 atoms): 15 to 651 s each on 16 vCPUs (AMD EPYC).", "searches for saddles and their ends with a learned potential, and not DFT (68 atoms): 14 s on one shared H100.", "rev-vdW-DF2 force constants of an adsorbate by finite differences in our DFT code (68 atoms): 922 s on 16 vCPUs (Intel Xeon)."]}